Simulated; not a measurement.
{"formula": "ZrSe2", "space_group": "P2_1/m", "property": "large polarons", "method": {"name": "r²SCAN, by Fröhlich's model and Feynman's solution of it, from the band masses, the Born charges and the vibrations at Γ", "program": "dft", "known_error": "In our tests on six simple semiconductors and halides, the electrons' coupling lay within 20% of the value that follows from measurements in five (listed by Devreese, arXiv:cond-mat/0004497) and was half of it in CuCl (whose measured phonon we took from memory), and holes, edges of d or f bands and compounds of Pb, Bi or Po weren't tested."}, "notes": ["Spin–orbit coupling is left out. Where an edge is made of the levels of Se, other than s levels, it can change that carrier's mass severalfold, and the other values change with the mass.", "Masses are in electron masses, at the polar phonons' energy from each band edge, and α is the Fröhlich coupling. The model leaves out short-range forces, which can trap a carrier whatever its α.", "Here k is in the reciprocal vectors of the cell that is given."], "caution": "Some of these results are doubtful; see the notes after them.", "structure": {"cell": {"a": 5.414, "b": 3.97, "c": 6.935, "beta": 107.93}, "sites": [["Zr", "2e", 0.1346, 0.25, 0.2737], ["Se", "2e", 0.7232, 0.25, 0.4308], ["Se", "2e", 0.7281, 0.25, 0.9352]], "relaxed_in": "r²SCAN", "starting_structure": "a calculated one from the Alexandria database"}, "values": {"electron_frohlich_coupling": 0.543, "electron_polaron_binding_meV": 16, "electron_polaron_mass_m_e": 0.46, "hole_frohlich_coupling": null, "hole_polaron_binding_meV": null, "hole_polaron_mass_m_e": null, "mean_longitudinal_polar_phonon_meV": 30}, "ground_state": {"method": "r²SCAN", "program": "dft", "energy_above_hull_meV_per_atom": 72, "magnetic_order": "none"}, "notes_on_the_results": {"notes": ["ε∞ is 11.58 and ε₀ is 19.3, and 1/ε∞ − 1/ε₀, as a mean over directions, is 0.0340. The longitudinal polar modes that screen most lie between 26 and 32 meV.", "Electrons, at the zone-boundary point k = (0.5, 0, 0): the conductivity mass is 0.40, and α uses ⟨√m⟩² = 0.57. Summed over the polar modes, α is 0.54, and with a mean phonon of 30 meV the length √(ħ/2mω) is 15.1 Å. The polaron is bound by 16.2 meV, and its mass is 0.46. With the band's anisotropy, the coupling is taken to add to the polaron's mass as α = 0.79 would in a round band. By direction and band, the masses run from about 0.16 to 1.5 or more, so one mass stands for them only roughly.", "Holes, at Γ: the conductivity mass is 0.36, and α uses ⟨√m⟩² = 0.46. Summed over the polar modes, α is 0.50, and with a mean phonon of 30 meV the length √(ħ/2mω) is 16.6 Å. The polaron is bound by 14.9 meV, and its mass is 0.40. With the band's anisotropy, the coupling is taken to add to the polaron's mass as α = 0.64 would in a round band. By direction and band, the masses run from about 0.17 to 2.0 or more, so one mass stands for them only roughly. None of these numbers for the holes counts as a value, since in r²SCAN another valley at a point near k = (0.13, 0, −0.43), or a flat stretch of the band, lies within 0.05 eV of their edge, and the model leaves that out.", "With so narrow a calculated gap, ε∞ and a light band's mass can be far off, and the polarons' values with them.", "The remaining notes are on the crystal's structure and ground state.", "The crystal lies 72 meV per atom above another structure of this formula, one from the Materials Project in space group P-3m1.", "At its size, the gap in r²SCAN is typically 20 to 40% too narrow, by our tests, and can be under half the real one."]}, "run_times": {"this_property": ["r²SCAN DFPT Γ-point phonons, permittivity and Born charges with their ground state (6 atoms, 168 k-points, 672-point k-mesh for the density and further k-points of its own for the field's response): 1.9 min on 16 vCPUs (Intel Xeon).", "r²SCAN single point with band energies, 5 runs (6 atoms, 168 k-points): from 11 s (bands at 10 k-points) to 24 s (bands at 105 k-points) on 4 vCPUs (Intel Xeon), summing to 83 s.", "Together these used 36 vCPU-minutes."]}}